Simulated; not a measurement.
{"formula": "CsCaBiCl6", "space_group": "P312", "property": "spin–orbit splittings at the band edges", "method": {"name": "r²SCAN with spin–orbit coupling", "program": "dft", "known_error": "In our tests on 11 semiconductors with no atom heavier than tellurium, r²SCAN's split-off energies were typically 5% under the measured ones (in Carrier and Wei, arXiv:cond-mat/0403409), while its gaps are usually too narrow, and its spin splittings have had only one test against measurement (Sakano et al., arXiv:1205.3005)."}, "notes": ["The bands, and so the gap, were made self-consistent with spin–orbit coupling, with no atom moved.", "Coordinates of k are in the reciprocal axes of the conventional cell.", "The remaining notes are on the crystal's structure and ground state.", "Without spin–orbit coupling, the gap in r²SCAN+rVV10 of a compound of Pb, Bi or Po can be far wider than the real one, as it is in PbTe and Bi₂Te₃.", "With spin–orbit coupling a gap in r²SCAN+rVV10 is usually too narrow, so it needn't be nearer the real one than the gap without."], "structure": {"cell": {"a": 7.129, "c": 7.372}, "sites": [["Cs", "1a", 0, 0, 0], ["Ca", "1d", "1/3", "2/3", 0.5], ["Bi", "1f", "2/3", "1/3", 0.5], ["Cl", "6l", 0.3794, 0.0011, 0.7122]], "relaxed_in": "r²SCAN+rVV10", "starting_structure": "a calculated one from the Alexandria database"}, "values": {"r²SCAN_gap_without_the_coupling_eV": 4.55, "r²SCAN_gap_with_the_coupling_eV": 3.35, "valence_top_at": "H", "conduction_bottom_at": "near k = (0.33, 0.33, 0.25)", "valence_spin_splitting_meV": 14, "conduction_spin_splitting_meV": 220}, "ground_state": {"method": "r²SCAN+rVV10", "program": "dft", "energy_above_hull_meV_per_atom": 38, "magnetic_order": "none"}, "notes_on_the_results": {"notes": ["Without the coupling, neither edge is a threefold level that lies clear of the other bands, so no split-off energy is given.", "Spins at the valence edge: the band's two branches lie 14 meV apart, with their spins along [0 0 1]. The edge is a valley away from the k-points at which time reversal makes them meet, so it has no linear coefficient.", "Spins at the conduction edge: the band's two branches lie 224 meV apart, with their spins along [0 0 1]. The edge is a valley away from the k-points at which time reversal makes them meet, so it has no linear coefficient. Of such points the band comes nearest to the edge at A, 119 meV higher, near which its branches part by 2αk, with α of 0.20 eV Å across [0 0 1] and 0.11 along it."]}, "run_times": {"this_property": ["r²SCAN single point, 2 runs (9 atoms): 8 s (48 k-points) and 18 s (150 k-points) on 4 vCPUs (Intel Xeon).", "r²SCAN single point with band energies, 3 runs (9 atoms, 48 k-points): from 11 s (bands at 7 k-points) to 18 s (bands at 35 k-points) on 4 vCPUs (Intel Xeon), summing to 42 s.", "r²SCAN+SOC single point with band energies (9 atoms, 48 k-points, with a search for the band edges over many further k-points): 21 s on 16 vCPUs (Intel Xeon).", "Together these used 10 vCPU-minutes."]}}